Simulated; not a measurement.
{"formula": "NdCrOSe2", "space_group": "C2/m", "property": "Bader charges", "method": {"name": "r²SCAN, with Bader's analysis of the density", "program": "our DFT code", "known_error": "In our tests on ten compounds of lanthanides with 4f in the core, our DFT code's charge on the lanthanide was 0.03 to 0.08 e higher than VASP's, and no other element's differed by more."}, "notes": ["Sites are numbered by element in the order of the structure's list, and are given only where an element's atoms differ by 0.05 e or more.", "A Bader charge is not an oxidation state: in a salt it's usually smaller, and in an alloy it also counts how the atoms share the space.", "Our own script averages the atoms' charges, and gives any maximum of the density on a bond between two like atoms of a non-metal or metalloid to those atoms.", "Electrons between the atoms, as in an electride, count as an atom's unless the density has a maximum there.", "The remaining notes are on the crystal's structure and ground state.", "Nd is calculated as trivalent, with its 4f electrons held in the core, so their moment and levels are left out. Its PAW file is pslibrary's, regenerated with an added f projector that was set by agreement with VASP.", "r²SCAN can give a metal moments that are too large, or that the real one lacks, and can choose the wrong order."], "caution": "The crystal's structure or ground state is in some doubt; see the notes after the results.", "structure": {"cell": {"a": 11.726, "b": 3.841, "c": 8.253, "beta": 90.38}, "sites": [["Nd", "4i", 0.2291, 0, 0.3052], ["Cr", "2a", 0, 0, 0], ["Cr", "2d", 0, 0.5, 0.5], ["O", "4i", 0.3354, 0, 0.5574], ["Se", "4i", 0.0469, 0, 0.699], ["Se", "4i", 0.3597, 0, 0.9707]], "relaxed_in": "r²SCAN", "starting_structure": "a calculated one from the Open Quantum Materials Database"}, "values": {"mean_charges_e": {"Nd": 2.05, "Cr": 1.36, "O": -1.36, "Se": -1.03}, "charges_of_unlike_sites_e": {"Cr1": 1.23, "Cr2": 1.48}, "mean_basin_volumes_Å3": {"Nd": 17.5, "Cr": 10.2, "O": 12.5, "Se": 26.3}}, "ground_state": {"method": "r²SCAN", "program": "our DFT code", "energy_above_hull_meV_per_atom": 0, "magnetic_order_without_4f_moments": "antiferromagnetic", "kind_of_order_is_decided_in_this_method": false}, "notes_on_the_results": {"notes": ["The remaining notes are on the crystal's structure and ground state.", "The magnetic order is undecided, since the lowest states are too close to rank with confidence.", "The ground state's bands, in r²SCAN, touch or overlap only slightly, and that functional can close a real gap."]}, "run_times": {"this_property": ["Our DFT code, r²SCAN single point with Bader charges (20 atoms, 270 k-points, spin-polarised): 62 s on 16 vCPUs (AMD EPYC)."]}}